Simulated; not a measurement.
{"formula": "C38H16Cl8O4S4", "space_group": "P-1", "property": "electric field gradients and quadrupole couplings", "method": {"name": "r²SCAN+rVV10", "program": "dft", "known_error": "In our tests on 74 crystals, none a known magnet or with a U, 83 quadrupole couplings lay typically 10% from the measured ones, but small ones can be far off, and in four salts with nearly degenerate d orbitals Fe's Mössbauer splittings were mostly 1.6 to 3 times too large."}, "notes": ["The gradients are for atoms at rest. Vzz is the tensor's principal value of largest size. A coupling is the size of eQVzz/h, for the isotope's tabulated quadrupole moment Q (Stone, IAEA, INDC(NDS)-0833, 2021). A site's number counts its element's sites in the structure's order.", "The gradients are those of the magnetic state, whose order, uneven filling of the orbitals or slight distortion can give a site a gradient or an asymmetry that the structure's symmetry forbids. Where it makes a site's atoms differ, the largest is given. An NQR line leaves out the hyperfine field of that order, which would split it.", "Our tests had no ²H. Where water or a CH₃, NH₃ or NH₄ group turns, a measured coupling is an average, and can be far smaller.", "The remaining notes are on the crystal's structure and ground state.", "r²SCAN+rVV10 can choose the wrong magnetic order, or give one to a crystal that really has none."], "caution": "Some of these results are doubtful; see the notes after them.", "values": {"sites": {"C1": {"Vzz_1e21_V_per_m2": 3.44, "asymmetry": 0.18}, "C2": {"Vzz_1e21_V_per_m2": 1.51, "asymmetry": 0.48}, "C3": {"Vzz_1e21_V_per_m2": 2.54, "asymmetry": 0.04}, "C4": {"Vzz_1e21_V_per_m2": 3.23, "asymmetry": 0.07}, "C5": {"Vzz_1e21_V_per_m2": -2.68, "asymmetry": 0.04}, "C6": {"Vzz_1e21_V_per_m2": 2.7, "asymmetry": 0.27}, "C7": {"Vzz_1e21_V_per_m2": -2.72, "asymmetry": 0.84}, "C8": {"Vzz_1e21_V_per_m2": 2.93, "asymmetry": 0.17}, "C9": {"Vzz_1e21_V_per_m2": -3.0, "asymmetry": 0.05}, "C10": {"Vzz_1e21_V_per_m2": 3.04, "asymmetry": 0.16}, "C11": {"Vzz_1e21_V_per_m2": 2.66, "asymmetry": 0.27}, "C12": {"Vzz_1e21_V_per_m2": -2.7, "asymmetry": 0.85}, "C13": {"Vzz_1e21_V_per_m2": 2.97, "asymmetry": 0.11}, "C14": {"Vzz_1e21_V_per_m2": 3.48, "asymmetry": 0.2}, "C15": {"Vzz_1e21_V_per_m2": 3.06, "asymmetry": 0.09}, "C16": {"Vzz_1e21_V_per_m2": 3.12, "asymmetry": 0.17}, "C17": {"Vzz_1e21_V_per_m2": 2.48, "asymmetry": 0.14}, "C18": {"Vzz_1e21_V_per_m2": 3.07, "asymmetry": 0.74}, "C19": {"Vzz_1e21_V_per_m2": 2.6, "asymmetry": 0.98}, "H1": {"Vzz_1e21_V_per_m2": 2.81, "asymmetry": 0.07, "isotope": "2H", "quadrupole_coupling_size_MHz": 0.194, "highest_NQR_line_MHz": 0.149}, "H2": {"Vzz_1e21_V_per_m2": 2.84, "asymmetry": 0.07, "isotope": "2H", "quadrupole_coupling_size_MHz": 0.197, "highest_NQR_line_MHz": 0.151}, "H3": {"Vzz_1e21_V_per_m2": 2.46, "asymmetry": 0.09, "isotope": "2H", "quadrupole_coupling_size_MHz": 0.17, "highest_NQR_line_MHz": 0.131}, "H4": {"Vzz_1e21_V_per_m2": 2.85, "asymmetry": 0.06, "isotope": "2H", "quadrupole_coupling_size_MHz": 0.197, "highest_NQR_line_MHz": 0.151}, "H5": {"Vzz_1e21_V_per_m2": 2.95, "asymmetry": 0.07, "isotope": "2H", "quadrupole_coupling_size_MHz": 0.204, "highest_NQR_line_MHz": 0.157}, "H6": {"Vzz_1e21_V_per_m2": 2.77, "asymmetry": 0.06, "isotope": "2H", "quadrupole_coupling_size_MHz": 0.192, "highest_NQR_line_MHz": 0.147}, "H7": {"Vzz_1e21_V_per_m2": 2.87, "asymmetry": 0.07, "isotope": "2H", "quadrupole_coupling_size_MHz": 0.199, "highest_NQR_line_MHz": 0.153}, "H8": {"Vzz_1e21_V_per_m2": 2.92, "asymmetry": 0.06, "isotope": "2H", "quadrupole_coupling_size_MHz": 0.202, "highest_NQR_line_MHz": 0.155}, "O1": {"Vzz_1e21_V_per_m2": -18.0, "asymmetry": 0.23, "isotope": "17O", "quadrupole_coupling_size_MHz": 11.1, "highest_NQR_line_MHz": 3.3}, "O2": {"Vzz_1e21_V_per_m2": -16.2, "asymmetry": 0.17, "isotope": "17O", "quadrupole_coupling_size_MHz": 10.1, "highest_NQR_line_MHz": 3.0}, "S1": {"Vzz_1e21_V_per_m2": 18.3, "asymmetry": 0.64, "isotope": "33S", "quadrupole_coupling_size_MHz": 30.7, "highest_NQR_line_MHz": 16.3}, "S2": {"Vzz_1e21_V_per_m2": 17.8, "asymmetry": 0.63, "isotope": "33S", "quadrupole_coupling_size_MHz": 29.9, "highest_NQR_line_MHz": 15.9}, "Cl1": {"Vzz_1e21_V_per_m2": 36.5, "asymmetry": 0.22, "Vzz_axis": "towards a neighbouring C", "isotope": "35Cl", "quadrupole_coupling_size_MHz": 72.2, "highest_NQR_line_MHz": 36.4}, "Cl2": {"Vzz_1e21_V_per_m2": 35.8, "asymmetry": 0.19, "Vzz_axis": "towards a neighbouring C", "isotope": "35Cl", "quadrupole_coupling_size_MHz": 70.6, "highest_NQR_line_MHz": 35.5}, "Cl3": {"Vzz_1e21_V_per_m2": 36.5, "asymmetry": 0.21, "Vzz_axis": "towards a neighbouring C", "isotope": "35Cl", "quadrupole_coupling_size_MHz": 72.1, "highest_NQR_line_MHz": 36.3}, "Cl4": {"Vzz_1e21_V_per_m2": 36.6, "asymmetry": 0.21, "Vzz_axis": "towards a neighbouring C", "isotope": "35Cl", "quadrupole_coupling_size_MHz": 72.4, "highest_NQR_line_MHz": 36.5}}}, "structure": {"cell": {"a": 7.536, "b": 7.517, "c": 15.616, "alpha": 93.56, "beta": 96.2, "gamma": 93.32}, "sites": [["C", "2i", 0.0059, 0.1433, 0.2353], ["C", "2i", 0.0273, 0.5655, 0.4739], ["C", "2i", 0.0587, 0.0297, 0.0899], ["C", "2i", 0.0576, 0.5184, 0.0924], ["C", "2i", 0.0954, 0.7434, 0.3469], ["C", "2i", 0.1118, 0.9154, 0.9427], ["C", "2i", 0.118, 0.4267, 0.9437], ["C", "2i", 0.1179, 0.0619, 0.1797], ["C", "2i", 0.1571, 0.8503, 0.4173], ["C", "2i", 0.1613, 0.8106, 0.7967], ["C", "2i", 0.1714, 0.9436, 0.0348], ["C", "2i", 0.1716, 0.444, 0.0297], ["C", "2i", 0.2184, 0.8388, 0.8848], ["C", "2i", 0.2876, 0.0102, 0.2126], ["C", "2i", 0.3353, 0.8897, 0.0711], ["C", "2i", 0.3925, 0.9232, 0.159], ["C", "2i", 0.407, 0.3468, 0.4492], ["C", "2i", 0.4342, 0.3549, 0.5429], ["C", "2i", 0.4826, 0.4996, 0.4091], ["H", "2i", 0.056, 0.1682, 0.3029], ["H", "2i", 0.1045, 0.7728, 0.2806], ["H", "2i", 0.2228, 0.9832, 0.4182], ["H", "2i", 0.2494, 0.7501, 0.7543], ["H", "2i", 0.3508, 0.8024, 0.9079], ["H", "2i", 0.3331, 0.0419, 0.2804], ["H", "2i", 0.423, 0.8216, 0.0314], ["H", "2i", 0.4785, 0.118, 0.8149], ["O", "2i", 0.1059, 0.533, 0.1699], ["O", "2i", 0.321, 0.2202, 0.4053], ["S", "2i", 0.0029, 0.4619, 0.6372], ["S", "2i", 0.1301, 0.7678, 0.5157], ["Cl", "2i", 0.2446, 0.338, 0.8698], ["Cl", "2i", 0.3558, 0.1706, 0.5908], ["Cl", "2i", 0.3729, 0.3812, 0.0737], ["Cl", "2i", 0.4521, 0.4883, 0.2986]], "relaxed_in": "r²SCAN+rVV10", "starting_structure": "a measured one from the Crystallography Open Database"}, "ground_state": {"method": "r²SCAN+rVV10", "program": "dft", "energy_above_hull_meV_per_atom": 298, "magnetic_order": "ferrimagnetic"}, "notes_on_the_results": {"notes": ["By Löwdin's projections, Cl1's p orbital along the axis of Vzz holds 1.25 electrons, and the two across it 1.92 each on average; Cl3's p orbital along the axis of Vzz holds 1.25 electrons, and the two across it 1.91 each on average; Cl4's p orbital along the axis of Vzz holds 1.24 electrons, and the two across it 1.92 each on average. These counts move charge from anions to cations, so they compare only between sites with like neighbours, and to about 0.03 electron. In our tests such counts followed large changes of a gradient, but not always those of about 10%.", "Where the asymmetry is near 1, Vzz's sign and axis say little.", "The remaining notes are on the crystal's structure and ground state.", "In r²SCAN+rVV10, a gap as narrow as this crystal's is often half the real one, or less."]}, "run_times": {"this_property": ["r²SCAN+rVV10 single point with electric field gradients, 2 runs (70 atoms, spin-polarised): 3.8 min (64 k-points) and 11 min (140 k-points) on 16 vCPUs (Intel Xeon).", "r²SCAN+rVV10 single point (70 atoms, 128 k-points, spin-polarised): 14 min on 16 vCPUs (Intel Xeon).", "Together these used 7.6 vCPU-hours."]}}